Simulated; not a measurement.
{"material": "amorphous Ta₇₆Si₂₄ oxide", "nominal_atomic_percent": {"O": 70.41, "Si": 7.1, "Ta": 22.49}, "how_its_cells_were_made": "The learned potential PET-MAD-S 1.6 cooled 6 melts of about 98 atoms (starting temperature 4100 to 4300 K) at 90 to 95 K/ps, with its pressure corrected to DFT's, to 45% of their starting temperature, and then to 300 K in a few ps. VASP, in r²SCAN+rVV10 without spin, then relaxed each glass's atoms and volume at 0 K. Springs kept the hot anions from pairing. So fast a quench leaves more disorder than a real glass has, and the composition may really crystallise or unmix.", "cells": 6, "density": {"method": "The volume that VASP's r²SCAN+rVV10 gave after the learned potential's quench.", "known_error": "It was 4% from the measured density (root mean square) in 45 oxide glasses and dense films.", "g_per_cm3": 6.19}, "thermal_conductivity": {"method": "Calculated by the harmonic theory of Allen and Feldman, in r²SCAN+rVV10 without spin, by our plane-wave PAW DFT code. That relaxed each cell's atoms again at its volume, to 0.003 eV/Å, and found its force constants by perturbation theory, at 500 eV and Γ. They were interpolated to 4×4×4 wavevectors, with the long-ranged forces of the Born charges. A mode's diffusivity sums its couplings to the others by the heat flux, and we gave that sum's delta function a Gaussian's standard deviation of 1.2 meV, which is four spacings of the lower half of the modes. The modes have Bose–Einstein statistics, and the structure is frozen at every temperature. Anharmonicity, the long free paths of sound waves, any electrons' heat and a film's interfaces are left out.", "known_error": "It usually reads low, and it failed its check on films. For about 55 bulk oxide glasses at room temperature, it gave a median 0.8 of the measured value, and 0.65 to 1.1 for eight in ten. About a quarter of those were measured as diffusivities, which we multiplied by our own heat capacities. For 19 oxide and nitride films the median was 0.8 too, but that range was 0.5 to 1.6, and it predicted the changes between one laboratory's films no better than assuming none. In–Zn and In–Ga–Zn oxides read 0.45 to 0.75, and no oxide of Hf or Zr could be checked. Other temperatures are nearly unchecked, and the cold values can be much lower still, as Si₃N₄'s was at 100 K.", "numerical_tests": "In tests on three to fourteen oxide cells each, other k-points, a higher cutoff or HSE06 moved the value at 300 K by under 2%. Twice the atoms moved Al₂O₃'s by 2%, and SiO₂'s by −1 ± 8%. VASP's force constants, with our own sum, agreed within 3% in two cells.", "cautions": ["Some of these results are doubtful; see the notes after them."], "at_300_k_w_per_m_k": 0.614, "its_standard_error_over_the_cells": 0.01, "by_cell_at_300_k_w_per_m_k": {"1": 0.614, "2": 0.601, "3": 0.583, "4": 0.601, "5": 0.653, "6": 0.634}, "thermal_diffusivity_at_300_k_mm2_per_s": 0.304, "by_temperature_w_per_m_k": {"100 K": 0.327, "150 K": 0.435, "200 K": 0.511, "250 K": 0.569, "300 K": 0.614, "400 K": 0.676, "500 K": 0.715, "600 K": 0.74}, "notes_on_the_results": {"cautions": ["In cell 4, some interpolated modes away from Γ are imaginary, and are left out."]}}, "minimum_thermal_conductivity": {"method": "Cahill and Pohl's formula, for comparison, with the speeds of sound from Voigt's averages of VASP's r²SCAN+rVV10 elastic constants. For those a learned potential proposed how the ions follow a strain.", "known_error": "For about 75 oxides and nitrides, the value at 300 K was a median 1.0 times the measured one, and 0.7 to 1.6 for eight in ten. Such cells' Young's moduli average about a fifth under the measured ones, so the speeds are probably a tenth low.", "longitudinal_and_transverse_speeds_km_per_s": [4.14, 2.34], "at_300_k_w_per_m_k": 0.77, "at_high_temperature_w_per_m_k": 0.83}, "thermodynamics": {"method": "Our harmonic sums over the same r²SCAN+rVV10 modes of our DFT code, at constant volume.", "known_error": "They weren't checked against measurements. They leave out anharmonicity, expansion, the glass transition and the configurational entropy.", "heat_capacity_j_per_g_k": {"100 K": 0.138, "150 K": 0.203, "200 K": 0.255, "250 K": 0.295, "300 K": 0.326, "400 K": 0.369, "500 K": 0.396, "600 K": 0.414}, "vibrational_entropy_at_300_k_j_per_k_and_mole_of_atoms": 19.0, "zero_point_energy_mev_per_atom": 78.8}, "vibrations": {"method": "Our sums over the same harmonic r²SCAN+rVV10 modes and Allen–Feldman diffusivities of our DFT code, with the cells pooled. A participation ratio is 1 where all atoms share a mode's energy equally.", "known_error": "They weren't checked against measurements. In four cells of various glasses, VASP's wavenumbers agreed within about 5 cm⁻¹ (root mean square). So small a cell describes the lowest band poorly, and overstates a localised mode's participation ratio.", "columns": ["per cent of the modes", "their mean diffusivity in mm²/s", "per cent of the conductivity at 300 K", "their mean participation ratio at Γ", "per cent of the infrared intensity at Γ, by the Born charges of every cell"], "by_wavenumber_per_cm": {"0 to 100": [10.4, 0.523, 25.1, 0.25, 0.5], "100 to 200": [16.0, 0.345, 24.6, 0.36, 3.3], "200 to 300": [15.5, 0.301, 19.2, 0.4, 9.5], "300 to 400": [14.0, 0.255, 13.3, 0.35, 11.0], "400 to 500": [10.4, 0.157, 5.3, 0.24, 6.5], "500 to 600": [7.9, 0.129, 2.8, 0.16, 12.9], "600 to 700": [7.3, 0.208, 3.3, 0.17, 19.6], "700 to 800": [4.5, 0.313, 2.5, 0.18, 13.0], "800 to 900": [4.6, 0.33, 2.1, 0.21, 10.5], "900 to 1000": [4.7, 0.27, 1.3, 0.16, 7.4], "1000 to 1100": [3.8, 0.174, 0.5, 0.11, 4.7], "1100 to 1200": [0.9, 0.094, 0.1, 0.05, 1.2]}}, "dielectric_response": {"method": "Perturbation theory in r²SCAN+rVV10 by our DFT code, on a shifted 2×2×2 mesh, with the ions' part from the harmonic modes at Γ. One soft mode can dominate that part in a cell, so these are medians over every cell.", "known_error": "These weren't themselves checked against measurements. In 356 oxide cells both constants were a median 2% above those of a method in VASP, whose static constant erred by about 25% against measured oxides. That one was 1.6 to 1.8 times too high for five of nine films with much La or Zr, and only 0.4 to 0.6 of the four highest measured constants, those of Nb₂O₅, SrTa₂O₆, LaLuO₃ and a bismuth borate.", "electronic_dielectric_constant": 3.68, "static_dielectric_constant": 14.5, "mean_born_charges_e": {"O": -2.3, "Si": 3.96, "Ta": 5.99}}, "run_times": ["r²SCAN+rVV10 relaxation, perturbation theory with a field and Allen–Feldman sums in our DFT code, 6 runs (98 atoms): 476 to 609 s each on 16 vCPUs (AMD EPYC)."]}